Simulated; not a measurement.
{"formula": "La2Ti2O7", "space_group": "P2_1", "property": "point defect", "of": {"defect": "Ti on La's site", "site": ["La", "2a", 0.3505, 0.5429, 0.8894]}, "method": {"name": "DD-RSH-CAM supercell at one k-point, with the atoms relaxed from where r²SCAN left them after a search in PBEsol, and corrected for its size, with r²SCAN's changes of energy in a larger supercell of 176 atoms", "program": "VASP 6.6.1, with our DFT code for the band gap and the permittivities, and pydefect 0.10.1 for the correction", "known_error": "This sort of defect wasn't checked systematically, but donors' levels deeper than 0.1 eV were 0.4 eV from measured ones on average, and anion vacancies' 0.2 eV; those tests had no larger supercell and no relaxation in the hybrid."}, "notes": ["VASP then relaxed the perfect cell and four of the defect's structures in DD-RSH-CAM, on the same lattice. The perfect cell's atoms moved by up to 0.05 Å, which gained 0.23 eV, and the defect's structures were given the same moves beforehand. The valence-band top is the perfect cell's highest level, moved by r²SCAN's step from its k-point to the true top. The gap of 5.74 eV is DD-RSH-CAM's by our DFT code on r²SCAN's structure, plus the 0.13 eV by which relaxing widened it at the cell's k-point. DD-RSH-CAM's share of exact exchange falls from 100% at short range to 19% at long range, which is the inverse of the crystal's electronic permittivity, and is half way between at 0.3 Å. Where a band edge is made of d levels whose shell isn't full, DD-RSH-CAM's gap can be far too wide: by 1 to 3 eV in the monoxides from MnO to NiO (Liu et al., 2020, J. Phys.: Condens. Matter 32, 015502). In our tests it is 0.7 eV too wide in TiO₂, whose shell is empty, and in LiCoO₂, whose cobalt has no moment, it is 6.5 eV where HSE06 gives 4.2.", "Only the nearest neighbours are listed, so longer bonds may be left out. An element's sites are numbered in the order in which the structure lists them.", "The remaining notes are on the crystal's structure and ground state.", "In a wide-gap oxide of Ti, V, Nb, Ta, Mo or W, the gap in r²SCAN is typically 0 to 15% below the measured edge of absorption, by our tests."], "caution": "Some of these results are doubtful; see the notes after them.", "values": {"host_band_gap_eV": 5.74, "stable_charges": [1, 0], "further_charges_may_be_stable": true, "transition_levels": [{"charges": "+1/0", "above_valence_band_eV": 3.73, "below_conduction_band_eV": 2.01}], "capture_of_a_carrier": {"charge_before": 0, "captures": "hole", "zero_phonon_line_eV": 3.73, "relaxation_energy_eV": 1.83, "mean_phonon_energy_meV": 65, "huang_rhys_factor": null, "classical_barrier_to_nonradiative_capture_eV": 0.5, "emission_peak_if_radiative_eV": 1.91, "emission_width_at_300_K_eV": 0.88}}, "structure": {"cell": {"a": 7.784, "b": 5.564, "c": 13.078, "beta": 98.57}, "sites": [["La", "2a", 0.1474, 0, 0.0819], ["La", "2a", 0.2267, 0.5906, 0.4026], ["La", "2a", 0.2792, 0.0963, 0.6148], ["La", "2a", 0.3505, 0.5429, 0.8894], ["Ti", "2a", 0.0318, 0.5845, 0.6193], ["Ti", "2a", 0.0775, 0.0533, 0.8225], ["Ti", "2a", 0.4168, 0.5491, 0.1741], ["Ti", "2a", 0.4726, 0.0858, 0.379], ["O", "2a", 0.0334, 0.3308, 0.5178], ["O", "2a", 0.0297, 0.8959, 0.686], ["O", "2a", 0.0864, 0.7929, 0.9076], ["O", "2a", 0.1033, 0.3861, 0.7266], ["O", "2a", 0.1216, 0.2734, 0.9303], ["O", "2a", 0.1741, 0.6319, 0.1952], ["O", "2a", 0.2233, 0.0508, 0.3924], ["O", "2a", 0.2733, 0.6612, 0.5932], ["O", "2a", 0.3274, 0.0217, 0.8084], ["O", "2a", 0.3834, 0.2782, 0.1028], ["O", "2a", 0.4033, 0.7633, 0.0611], ["O", "2a", 0.4381, 0.4001, 0.3154], ["O", "2a", 0.476, 0.3302, 0.5197], ["O", "2a", 0.4897, 0.8919, 0.2704]], "relaxed_in": "r²SCAN", "starting_structure": "a measured one from the Crystallography Open Database"}, "ground_state": {"method": "r²SCAN", "program": "our DFT code", "energy_above_hull_meV_per_atom": 0, "magnetic_order": "none"}, "notes_on_the_results": {"notes": ["Charges from +1 to −1 were calculated, in a supercell of 88 atoms whose images lie 9.6 Å apart. There, at one mean-value k-point, away from Γ, VASP relaxed 76 defect structures with PBEsol, and then, with r²SCAN, the best at each charge that the defect held. A relaxation stops, often at its first step in the second functional, once it is predicted to gain under 4 meV more in the first or 8 meV in the second, and that gain is counted. One that runs out of steps may have up to 50 meV left. The size correction (after Kumagai and Oba) uses a static permittivity of 39 to 93 by axis. Each of three sites of La had its own search through the charges. The numbers here are for the site La4, on which the defect costs least in r²SCAN, to within 0.05 eV, at a charge of 0. Of the four sites that La has, only three were calculated.", "With r²SCAN, VASP also relaxed the states that are stable or nearly so in a larger supercell, of 176 atoms whose images lie 13.6 Å apart, and corrected them likewise. That changed their energies by −0.07 eV at +1 and −0.13 eV at 0. DD-RSH-CAM wasn't run in that cell, and its energies at those charges are given the same changes.", "As the Fermi level rises through the gap, the defect's charge goes from +1 to 0. (+1/0) lies 3.73 eV above the valence-band top and 2.01 eV below the conduction-band bottom. No negative state was found to be stable in the gap (but no starting structure put a second electron into the first one's distortion).", "Counting from the valence-band top, the study from r²SCAN's energies, in HSE06's gap of 4.5 eV, has (+1/0) at 3.49 eV. That puts (+1/0) 1.00 eV below HSE06's conduction-band bottom. That study's energy at a charge of 0 isn't plain r²SCAN's, whose self-interaction tends to spread a carrier. The trapped electron's energy is taken from its orbital, as calculated in the same structure without that carrier.", "At a charge of +1, it has 4 O at 1.81 to 1.87 Å, where La had 8 O at 2.44 to 2.87 Å (of which 5 O are now 3.13 to 4.23 Å away), and lies 1.3 Å off the site. At a charge of 0, with one unpaired electron and 97% of the atoms' spin on one Ti, it has 5 O at 1.98 to 2.37 Å, where La had 8 O at 2.44 to 2.87 Å (of which 4 O are now 2.94 to 3.85 Å away), and lies 1.0 Å off the site.", "At a charge of −1 it can rearrange, but the best such structure that was found misses being stable by 0.77 eV where it comes nearest: it has 6 O at 2.00 to 2.95 Å, where La had 8 O at 2.44 to 2.87 Å (of which 3 O are now 3.61 to 3.94 Å away), and lies 1.1 Å off the site.", "The defect's own relaxation in DD-RSH-CAM gained 0.40 eV at +1, 0.30 eV at 0 and 0.29 eV at −1. With self-interaction taken out, the study in r²SCAN traps an electron 1.00 eV from the conduction-band bottom, at a charge of 0. Methods can differ by half an eV or more on such a carrier, even on one structure.", "At a charge of 0 the defect can capture a hole from the valence-band top, which frees 3.73 eV. The atoms then move, by 8.3 amu^½ Å in mass-weighted distance, and give 1.83 eV to phonons, so the emission peaks at 1.91 eV. Of that relaxation, 0.37 eV is the correction for the cell's size, mostly for the ions' polarisation beyond it. The motion and its forces are only those within the cell. By the forces that set off that motion, the phonons' mean energy is 65 meV, and so the Huang–Rhys factor is 28. That makes the band 0.81 eV wide at half its height in the cold, and 0.88 eV at 300 K. The two states' parabolas cross 0.50 eV up, which is the classical barrier to capture without light. Any error in DD-RSH-CAM's gap passes into these energies. Stiff modes rule the phonons' mean energy, and far softer ones the atoms' motion, so that Huang–Rhys factor can't be trusted. This isn't the light of a transition within Ti's own d or f shells, which wasn't calculated. This hybrid's light wasn't checked against measurement.", "At a charge of −1 at least one starting structure didn't settle, or rearranged the whole cell, and is left out. Where Ti has a partly filled d or f shell, its levels are less sure, since its starting structures and spins come from semilocal functionals, and a hybrid too can misplace such a shell.", "The levels on the other sites are only for information, and are from r²SCAN's energies in the first supercell, counted from HSE06's valence-band top. On La2 it costs 0.16 eV more in mid-gap, and has (+1/0) at 3.52 eV; (0/−1) at 4.17 eV. On La3 it costs 0.23 eV more in mid-gap, and has (+2/+1) at 0.71 eV; (+1/0) at 3.44 eV; (0/−1) at 4.22 eV."]}, "run_times": {"this_property": ["Our DFT code, r²SCAN DFPT permittivity and Born charges with their ground state (44 atoms, 18 k-points, further k-points of its own for the field's response): 51 s on 16 vCPUs (AMD EPYC).", "Our DFT code, RPA@r²SCAN dielectric matrix at one q-point with its ground state (44 atoms, 2 k-points, 2,336 empty bands, 100 eV screening cutoff): 2.1 min on 16 vCPUs (Intel Xeon).", "Our DFT code, DD-RSH-CAM single point (44 atoms, 12 k-points): 3.9 min on 16 vCPUs (AMD EPYC).", "Our DFT code, DD-RSH-CAM's screened stand-in single point with band energies (44 atoms, 12 k-points, bands at 7 k-points): 8.2 min on 16 vCPUs (AMD EPYC).", "Our DFT code, r²SCAN single point (44 atoms, 18 k-points): 28 s on 4 vCPUs (Intel Xeon 6975P-C).", "Our DFT code, HSE06 single point with band energies (44 atoms, 12 k-points, bands at 7 k-points): 14 min on 16 vCPUs (AMD EPYC).", "Our DFT code, r²SCAN single point with band energies (44 atoms, 36 k-points, bands at 4 k-points): 53 s on 4 vCPUs (AMD EPYC 9R45).", "Our DFT code, r²SCAN DFPT Γ-point phonons, permittivity and Born charges with their ground state (44 atoms, 18 k-points, further k-points of its own for the field's response): 3.8 min on 16 vCPUs (AMD EPYC).", "Our DFT code, r²SCAN DFPT Γ-point phonons with their ground state (44 atoms, 72 k-points): 27 min on 16 vCPUs (AMD EPYC).", "pydefect, finite-size charge corrections, 80 runs: 2 to 4 s each on 4 vCPUs, summing to 3.1 min.", "Its runs, timed or not, include those on the perfect crystal, and the semilocal search for the defect's structures."]}}